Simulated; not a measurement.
{"formula": "NbV2Te6", "space_group": "C2/m", "property": "one free layer's structure and bands, and the energy to peel it off the crystal", "method": {"name": "r²SCAN+rVV10", "program": "dft", "known_error": "Layers with moments or a Hubbard U are all but untested against measurement, and in our tests of r²SCAN+rVV10 on others its exfoliation energies lay within the wide scatter of measurements for three crystals and 35% under the one measurement for a fourth, and of gapless layers only graphene has been compared, whose work function it put 0.3 eV too low."}, "notes": ["Energies are for each Å² that the layer has in the crystal.", "The layer's values leave out spin–orbit coupling.", "The free layer keeps the order of spins that it has within the crystal, and no other was tried.", "r²SCAN can give a metal moments that the real one lacks, so the layer's may be false, and so may the bands that it has with them.", "The shortest contact between the crystal's layers is Te–Te.", "The layer was relaxed with about 14 Å of vacuum between its images, keeping its symmetry, and wasn't tested for distortions or unstable vibrations. Its cell is converged to about 0.3% by its stress, with any steps made between relaxations in fixed cells.", "The space group and the ground state are the bulk crystal's, as are the sizes of the errors in the later notes, though their warnings about the method hold for the layer too.", "The remaining notes are on the crystal's structure and ground state.", "r²SCAN+rVV10 can give a metal moments that are too large, or that the real one lacks, and can choose the wrong order."], "structure": {"free_layer": {"layer_group_in_its_standard_setting": "c2/m11", "cell": {"a": 3.525, "b": 19.416, "gamma": 90.0}, "columns": ["element", "x", "y", "height_Å", "moment_within_its_sphere_μB"], "atoms": [["Nb", 0.0, 0.0, 0.0, 0.0], ["Nb", 0.5, 0.5, 0.0, 0.0], ["V", 0.0, 0.3452, -0.058, -1.68], ["V", 0.5, 0.8452, -0.058, 1.68], ["V", 0.0, 0.6548, 0.058, 1.68], ["V", 0.5, 0.1548, 0.058, -1.68], ["Te", 0.0, 0.8899, -1.87, -0.1], ["Te", 0.5, 0.3899, -1.87, 0.1], ["Te", 0.0, 0.5571, -1.859, -0.02], ["Te", 0.5, 0.0571, -1.859, 0.02], ["Te", 0.0, 0.2242, -1.561, 0.12], ["Te", 0.5, 0.7242, -1.561, -0.12], ["Te", 0.0, 0.7758, 1.561, -0.12], ["Te", 0.5, 0.2758, 1.561, 0.12], ["Te", 0.0, 0.4429, 1.859, 0.02], ["Te", 0.5, 0.9429, 1.859, -0.02], ["Te", 0.0, 0.1101, 1.87, 0.1], ["Te", 0.5, 0.6101, 1.87, -0.1]], "relaxed_in": "r²SCAN+rVV10"}, "bulk_crystal": {"cell": {"a": 14.687, "b": 3.639, "c": 9.274, "beta": 108.65}, "sites": [["Nb", "2a", 0, 0, 0], ["V", "4i", 0.35, 0, 0.6895], ["Te", "4i", 0.0152, 0, 0.3102], ["Te", "4i", 0.2973, 0, 0.374], ["Te", "4i", 0.3528, 0, 0.9797]], "relaxed_in": "r²SCAN+rVV10", "starting_structure": "a calculated one, made by putting other elements into a structure from the Materials Project or the Crystallography Open Database and relaxing it with the learned potential PET-OMat"}}, "values": {"exfoliation_energy_meV_per_Å2": 24.9, "exfoliation_energy_meV_per_atom": 99, "layer_band_gap_eV": 0.0, "layer_states_at_fermi_level_per_eV_per_atom": 0.37, "layer_work_function_eV": 5.05, "layer_magnetic_order": "antiferromagnetic", "layer_thickness_between_outermost_nuclei_Å": 3.74, "layer_strain_when_freed_percent": {"least": -3.1, "greatest": -1.1}, "layer_spacing_in_the_crystal_Å": 6.57, "shortest_contact_between_layers_Å": 3.65}, "ground_state": {"method": "r²SCAN+rVV10", "program": "dft", "energy_above_hull_meV_per_atom": 65, "magnetic_order": "antiferromagnetic"}, "notes_on_the_results": {"notes": ["The cell given is the layer's magnetic one, with 2 times the area of its chemical cell."]}, "run_times": {"this_property": ["r²SCAN+rVV10 single point, 11 runs (18 atoms, spin-polarised): from 36 s (45 k-points, cell with vacuum) to 2.5 min (450 k-points) on 16 vCPUs (AMD EPYC), summing to 17 min.", "r²SCAN+rVV10 relaxation in a fixed cell, 7 runs (18 atoms, 45 k-points, spin-polarised, cell with vacuum): from 55 s (5 steps) to 80 s (6 steps) on 16 vCPUs (AMD EPYC), summing to 7.7 min.", "r²SCAN+rVV10 single point with band energies (18 atoms, 48 k-points, bands at 80 k-points, spin-polarised, cell with vacuum): 2.5 min on 16 vCPUs (AMD EPYC).", "Together these used 7.2 vCPU-hours."]}}